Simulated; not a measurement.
{"formula": "YMg2Cu4", "space_group": "I4/mmm", "property": "relaxed structure and formation energy", "method": {"name": "r²SCAN", "program": "dft", "known_error": "On alloys and other crystals with few anions or none in our tests, it missed measured formation enthalpies by 0.05 eV per atom and volumes by 1.5% on average. Its competing phases and elements may have used any of our builds. Put on one zero, their energies agreed within 0.13 meV per atom in nine of ten, but about one magnetic run in fifty ended in another state."}, "notes": ["A learned potential took the relaxation's first steps, and DFT finished it. No distortion of lower symmetry was looked for, except any that an order of spins or orbitals brings, so the crystal may be unstable against one.", "The hull is built from a list of measured and predicted phases of these elements, in the same method. Most of those were relaxed by a learned potential and then loosely by DFT, which in a few left the potential's cell as it was.", "In our tests the cohesive energies of 22 transition metals missed by 0.4 eV per atom on average, and a compound carries its elements' errors in proportion.", "The states at the Fermi level are averaged over about 0.1 eV.", "The formation energy is relative to hcp Y (ferromagnetic in r²SCAN, unlike the real metal; the moments lower that metal by about 40 meV per Y atom), hcp Mg and fcc Cu.", "Our list of phases has no other structure of this formula, so none was compared."], "values": {"formation_energy_eV_per_atom": -0.142, "energy_above_hull_meV_per_atom": 55, "cohesive_energy_eV_per_atom": 3.44, "band_gap_eV": 0.0, "states_at_fermi_level_per_eV_per_atom": 0.52, "unenhanced_sommerfeld_coefficient_mJ_per_K2_per_mol_of_atoms": 1.22, "density_g_per_cm3": 5.7, "volume_Å3_per_atom": 16.31, "magnetic_order": "none", "dimensions_of_bonding": 3, "is_polar": false, "nearest_neighbours_Å": {"Cu–Cu": 2.43, "Mg–Mg": 2.66, "Y–Cu": 2.92}, "neighbours": {"Y": "12 Cu (4 at 2.92 and 8 at 3.16 Å)", "Mg": "2 Mg at 2.66 Å and 8 Cu at 2.74 Å", "Cu": "4 Cu (2 at 2.43 and 2 at 2.91 Å, the nearest two 90° apart), 4 Mg at 2.74 Å and 3 Y (1 at 2.92 and 2 at 3.16 Å)"}, "shortest_distances_of_other_pairs_Å": {"Y–Mg": 3.54}, "lowest_mixture_of_other_formulas": [{"formula": "YMgCu4", "space_group": "F-43m", "share_of_atoms": 0.753, "formation_energy_eV_per_atom": -0.224, "structure_is_from": "the Materials Project"}, {"formula": "Mg2Cu", "space_group": "Fddd", "share_of_atoms": 0.157, "formation_energy_eV_per_atom": -0.095, "structure_is_from": "the Materials Project"}, {"formula": "Y5Mg16Cu5", "space_group": "Cmcm", "share_of_atoms": 0.091, "formation_energy_eV_per_atom": -0.143, "structure_is_from": "the Materials Project"}], "energy_above_that_mixture_meV_per_atom": 55}, "structure": {"cell": {"a": 6.558, "c": 5.311}, "sites": [["Y", "2a", 0, 0, 0], ["Mg", "4d", 0, 0.5, 0.25], ["Cu", "8h", 0.3144, 0.3144, 0]], "relaxed_in": "r²SCAN", "before_relaxation": {"source": "a calculated one from the Alexandria database", "space_group": "I4/mmm", "cell": {"a": 6.623, "c": 5.327}, "sites": [["Y", "2a", 0, 0, 0], ["Mg", "4d", 0, 0.5, 0.25], ["Cu", "8h", 0.313, 0.313, 0]]}}, "notes_on_the_results": {"notes": ["The relaxed crystal is itself among the listed phases, one from Alexandria.", "No lower state came from starting with parallel spins."]}, "run_times": {"relaxation_and_ground_state": ["The learned potential PET-MAD, first guess at the structure, which DFT may not use (7 atoms): 13 s on 4 vCPUs (Intel Xeon).", "r²SCAN single point, 5 runs (7 atoms): from 8 s (96 k-points, spin-polarised) to 13 s (768 k-points) on 4 vCPUs (AMD EPYC), summing to 49 s.", "r²SCAN relaxation (7 atoms, 7×7×7 k-mesh, 5 steps): 12 s on 4 vCPUs (AMD EPYC).", "r²SCAN relaxation (7 atoms, 768 k-points, 5 steps): 8 s on 16 vCPUs (AMD EPYC).", "r²SCAN single point with band energies (7 atoms, 360 k-points, bands at 216 k-points): 17 s on 4 vCPUs (AMD EPYC).", "Together these used 8.2 vCPU-minutes."]}}